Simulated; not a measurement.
{"formula": "ZrFe4Si2", "space_group": "Pnnm", "property": "magnetocrystalline anisotropy and orbital moments", "method": {"name": "r²SCAN with spin–orbit coupling, in the projected form, by second variation, summed by tetrahedra, without the spins' canting", "program": "dft", "known_error": "On 20 ferromagnetic metals in our tests, given their measured structures and orders, it had the measured easy direction for 16 and the anisotropy constant within a factor of two for 10, but another order can reverse its sign. r²SCAN has no unique form for spins that can tilt. On 60 random magnets with small cells, in the DFT code but with smearing, older PAW data and coarser k-meshes, the spin–orbit part in its multicollinear form, which we trust less, differed from the projected form's by a median of 21%, and had the other sign for 6."}, "notes": ["These values belong to the calculated collinear order, which may well not be the real one, and another order would have others.", "The anisotropy field is 2K/M, the magnetic hardness is √(K/μ₀M²), and the bound on the energy product is for a coercivity as large as that field.", "An element's sites are numbered as they come in the structure.", "The remaining notes are on the crystal's structure and ground state.", "r²SCAN puts the magnetic metals Cr, Fe and Co too low in energy beside many of their compounds, so one that has been made can seem unstable, most of all where that element is among its competing phases.", "r²SCAN can give a metal moments that are too large, or that the real one lacks, and can choose the wrong order."], "structure": {"cell": {"a": 6.433, "b": 7.384, "c": 3.958}, "sites": [["Zr", "2a", 0, 0, 0], ["Fe", "4g", 0.1445, 0.3772, 0], ["Fe", "4g", 0.431, 0.1512, 0], ["Si", "4g", 0.2564, 0.6875, 0]], "relaxed_in": "r²SCAN", "starting_structure": "a calculated one from the Materials Project"}, "values": {"anisotropy_constant_MJ_per_m3": 0.52, "anisotropy_energy_meV_per_magnetic_atom": 0.077, "easy_axis": "a", "hard_axis": "b", "direction_is_clear_of_the_k_point_error": true, "anisotropy_field_T": 1.1, "magnetic_hardness_parameter": 0.7, "bound_on_the_energy_product_kJ_per_m3": 263, "spin_magnetisation_T": 1.15, "orbital_moments_μB": {"spins along a": {"Zr": -0.013, "Fe1": 0.057, "Fe2": 0.056}, "spins along c": {"Zr": -0.017, "Fe1": 0.059, "Fe2": 0.057}}}, "ground_state": {"method": "r²SCAN", "program": "dft", "energy_above_hull_meV_per_atom": 19, "magnetic_order": "ferromagnetic"}, "notes_on_the_results": {"notes": ["Spin–orbit coupling is added to the collinear state by second variation. In r²SCAN the spin moments within atomic spheres are Zr −0.08, Fe1 2.58, Fe2 2.32, Si −0.05 μB.", "The easiest direction is a. Spins along c cost 0.077 meV per magnetic atom more, and along b, the hardest, 0.088. The barrier between the first two is K = 0.52 MJ/m³, to within about 0.02 from the k-points and how they are summed.", "In meV per magnetic atom, the energy along c less that along a is made of +0.098 from spin–orbit coupling in second variation with smearing, −0.005 from removing the smearing and −0.017 from the dipolar fields between the atoms (without a sample's shape). Half the change in each element's spin–orbit energy is Zr +0.016, Fe +0.082, Si −0.001. That splits what two elements cause together equally between them, and would add up to the first part if second order were exact.", "Orbital moments are means over a site's atoms, projected on orthogonalised (Löwdin) atomic orbitals, in second variation, and positive where parallel to the atom's spin.", "The dipolar part is summed over the spin density of the run without spin–orbit coupling. It leaves out each atom's field on itself, taking an atom to be all the points that lie nearest to it. With touching spheres as the atoms, it would be −0.016 meV per magnetic atom, in place of −0.017.", "In its projected form, r²SCAN sees the spin density only along the direction that is being tested, so a tilt of the spins away from that direction has no exchange field. Symmetry lets the spins cant when they lie along some of these directions. The projected form leaves out the energy of that canting, which can exceed the whole anisotropy, and reverse its sign.", "The finest k-mesh has 2,000 points. The directions' energies are summed on it by tetrahedra, which have no smearing but converge more slowly with the k-mesh. The density, the spin and orbital moments and the elements' shares have a Gaussian smearing of 0.1 eV. The PAW data and the cutoff, of 561 eV, are the defaults of the DFT code.", "The anisotropy is for 0 K, and includes the dipolar energy. We haven't tested the orbital moments against measurements. The anisotropy belongs to the distorted crystal, and can be quite different in space group P4_2/mnm, with which the relaxation began.", "The remaining notes are on the crystal's structure and ground state.", "The crystal's relaxation began in space group P4_2/mnm with 14 atoms in the primitive cell, and didn't keep that symmetry."]}, "run_times": {"this_property": ["r²SCAN single point (14 atoms, 250 k-points, spin-polarised): 25 s on 8 vCPUs (Intel Xeon).", "NumPy and SciPy, dipolar sum over the spin density: 7 s on 8 vCPUs (Intel Xeon).", "r²SCAN single point with force-theorem magnetic anisotropy, continued from the converged state (14 atoms, 250 k-points, 2,000-point k-mesh for the non-self-consistent bands, spin-polarised): 4.2 min on 8 vCPUs (Intel Xeon).", "Together these used 37 vCPU-minutes."]}}